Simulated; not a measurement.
{"material": "amorphous Ni₇₆Mo₁₄N₁₀", "nominal_atomic_percent": {"Mo": 14.0, "N": 10.0, "Ni": 76.0}, "how_its_cells_were_made": "The learned potential PET-MAD-S 1.6 cooled 6 melts of about 100 atoms (starting temperature 2400 to 2800 K) at 54 to 61 K/ps, with its pressure corrected to DFT's, to 45% of their starting temperature, and then to 300 K in a few ps. VASP, in r²SCAN at one k-point, with collinear spin from a ferromagnetic start, then relaxed each glass's atoms and volume at 0 K. Springs keep nitrogen atoms from pairing while a cell is hot, so a real melt might lose that nitrogen as gas. So fast a quench leaves more disorder than a real glass has, and the composition may really crystallise or unmix.", "cell": "Number 4 of 6. One cell's values scatter about the glass's.", "atoms_in_the_cell": {"Mo": 14, "N": 10, "Ni": 76}, "structure": {"method": "A learned potential's quench, relaxed in r²SCAN by VASP.", "cubic_cell_side_angstrom": 10.355, "positions_angstrom": {"Mo": [[1.04, 0.87, 5.86], [7.25, 4.78, 3.62], [0.54, 3.63, 2.44], [4.6, 4.28, 10.14], [4.1, 3.75, 4.09], [6.75, 0.24, 5.21], [7.28, 1.29, 1.07], [3.94, 8.61, 7.14], [8.47, 3.72, 6.88], [0.43, 0.17, 10.09], [10.11, 7.06, 4.91], [0.42, 6.23, 9.27], [6.87, 7.02, 2.36], [1.71, 4.79, 4.93]], "N": [[6.85, 0.45, 9.63], [7.5, 9.26, 6.34], [1.59, 6.6, 4.21], [2.23, 3.36, 3.51], [8.37, 6.81, 3.9], [3.19, 3.01, 0.2], [5.63, 0.69, 1.98], [4.83, 7.56, 5.77], [6.74, 7.23, 0.43], [9.13, 7.28, 8.75]], "Ni": [[9.38, 5.87, 2.59], [3.09, 7.18, 5.09], [8.37, 5.63, 8.5], [6.3, 6.97, 9.03], [9.41, 4.7, 0.53], [3.01, 3.88, 1.85], [8.64, 1.03, 9.0], [4.56, 3.34, 7.63], [4.11, 8.19, 9.42], [7.67, 2.51, 4.82], [8.39, 0.56, 3.43], [6.08, 2.67, 3.0], [8.04, 5.81, 5.84], [6.74, 2.14, 7.12], [3.81, 5.01, 6.19], [4.98, 8.99, 4.66], [10.0, 2.02, 4.33], [6.54, 9.55, 2.81], [10.17, 3.93, 8.64], [8.55, 3.0, 2.48], [9.91, 2.44, 0.2], [10.3, 7.78, 7.3], [0.35, 8.21, 0.65], [5.94, 2.24, 9.34], [7.23, 8.0, 4.86], [2.76, 7.93, 1.13], [8.91, 8.49, 3.1], [8.06, 3.33, 9.37], [1.08, 5.91, 1.33], [0.91, 1.92, 8.39], [4.53, 1.91, 1.06], [9.58, 4.37, 4.58], [2.12, 1.48, 3.58], [1.72, 8.44, 8.9], [1.55, 4.0, 10.27], [0.44, 3.15, 6.37], [6.36, 4.56, 8.27], [1.92, 1.8, 0.9], [6.13, 4.22, 5.82], [4.72, 0.83, 7.32], [2.8, 9.29, 3.69], [6.76, 9.05, 0.13], [5.94, 6.48, 6.75], [0.4, 9.95, 3.86], [1.03, 7.8, 2.86], [2.82, 2.48, 6.35], [9.25, 9.4, 5.63], [4.57, 0.75, 3.48], [4.31, 5.86, 8.32], [4.99, 0.02, 9.44], [8.88, 9.8, 1.22], [5.1, 2.1, 5.4], [8.98, 8.98, 9.34], [3.28, 1.94, 9.06], [7.92, 7.78, 7.36], [3.4, 0.28, 5.49], [5.23, 6.13, 4.43], [6.81, 3.87, 0.94], [1.65, 9.93, 1.82], [2.47, 0.15, 7.76], [10.29, 1.18, 2.12], [4.43, 9.7, 1.41], [2.92, 6.05, 2.88], [2.15, 4.34, 7.84], [5.15, 5.0, 2.27], [4.91, 6.64, 0.62], [2.18, 6.67, 7.32], [2.74, 6.19, 9.91], [0.01, 5.45, 6.78], [4.54, 7.75, 2.74], [2.82, 10.1, 10.15], [8.62, 7.0, 0.42], [6.92, 10.07, 7.9], [1.59, 8.87, 6.01], [0.07, 10.07, 7.73], [9.02, 1.33, 6.58]]}}, "density": {"method": "The volume that VASP's r²SCAN gave after the learned potential's quench.", "known_error": "Against 31 measured amorphous metals it was 3% high on average, and its root-mean-square error in a change was 9%.", "g_per_cm3": 8.89}}